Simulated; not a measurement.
{"formula": "YSc2AuC", "space_group": "P4/mmm", "property": "Bader charges", "method": {"name": "r²SCAN, with Bader's analysis of the density", "program": "our DFT code", "known_error": "In our tests on over 100 crystals, our DFT code's and VASP's mean charges of an element differed by 0.01 e in the median, and by about 0.3 e at most, in perchlorates, where our DFT code's match a calculation with all the electrons."}, "notes": ["A Bader charge is not an oxidation state: in a salt it's usually smaller, and in an alloy it also counts how the atoms share the space.", "Our own script averages the atoms' charges, and gives any maximum of the density on a bond between two like atoms of a non-metal or metalloid to those atoms.", "Electrons between the atoms, as in an electride, count as an atom's unless the density has a maximum there.", "The values leave out spin–orbit coupling."], "values": {"mean_charges_e": {"Y": 1.72, "Sc": 1.59, "Au": -2.55, "C": -2.34}, "mean_basin_volumes_Å3": {"Y": 15.4, "Sc": 11.9, "Au": 40.4, "C": 17.8}}, "structure": {"cell": {"a": 4.44, "c": 4.944}, "sites": [["Y", "1a", 0, 0, 0], ["Sc", "2e", 0, 0.5, 0.5], ["Au", "1c", 0.5, 0.5, 0], ["C", "1b", 0, 0, 0.5]], "relaxed_in": "r²SCAN", "starting_structure": "a calculated one from the Alexandria database"}, "ground_state": {"method": "r²SCAN", "program": "our DFT code", "energy_above_hull_meV_per_atom": 57, "magnetic_order": "none"}, "run_times": {"this_property": ["Our DFT code, r²SCAN single point with Bader charges (5 atoms, 896 k-points): 11 s on 4 vCPUs (AMD EPYC)."]}}